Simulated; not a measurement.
{"formula": "Y2RuGeSi", "space_group": "C2/m", "property": "plasma frequency and Fermi velocity", "method": {"name": "r²SCAN", "program": "The DFT code and BoltzTraP2 26.3.1", "known_error": "In our tests on 28 metals, its plasma frequencies missed the measured ones by 13% in the median and were mostly too high, most of all in the magnets Fe and FeSn, at 1.7 and 2.6 times the measured."}, "notes": ["BoltzTraP2 interpolated the bands from 850 irreducible k-points. The sums over the Fermi surface are at 300 K, without spin–orbit coupling. The plasma frequency is Drude's, unscreened. All electrons are taken to have one mean free path λ, which isn't calculated. Correlations that make electrons heavier are left out.", "These are the figures of the magnetic order that is given, and can change much with that order."], "caution": "The crystal's structure or ground state is in some doubt; see the notes after the results.", "structure": {"cell": {"a": 10.695, "b": 4.209, "c": 10.174, "beta": 118.48}, "sites": [["Y", "4i", 0.0032, 0, 0.1718], ["Y", "4i", 0.1855, 0, 0.6119], ["Ru", "4i", 0.2674, 0, 0.1218], ["Ge", "4i", 0.4892, 0, 0.6255], ["Si", "4i", 0.3508, 0, 0.9373]], "relaxed_in": "r²SCAN", "starting_structure": "a calculated one from the Open Quantum Materials Database"}, "values": {"plasma_frequency_eV": 2.13, "rms_fermi_velocity_1e5_m_per_s": 2.74, "resistivity_times_mean_free_path_1e-16_ohm_m2": 32.3, "lowest_plasma_frequency_eV": 1.75, "highest_plasma_frequency_eV": 2.41, "resistivity_times_mean_free_path_along_best_axis_1e-16_ohm_m2": 25.2, "resistivity_times_mean_free_path_along_worst_axis_1e-16_ohm_m2": 46.8, "spin_polarisation_of_current_percent": 33}, "ground_state": {"method": "r²SCAN", "program": "dft", "energy_above_hull_meV_per_atom": 25, "magnetic_order": "ferromagnetic", "kind_of_order_is_decided_in_this_method": false}, "notes_on_the_results": {"notes": ["The plasma frequency is 2.41 eV along b, 2.18 at 4° from the normal to the bc plane and 1.75 at 4° from c, with a root mean square of 2.13.", "The resistivity times λ is 25.2 × 10⁻¹⁶ Ω m² along b, 31.4 at 14° from the normal to the bc plane and 46.8 at 14° from c, with a harmonic mean of 32.3.", "The mean plasma frequency is 1.74 eV for the majority spin and 1.23 eV for the minority spin, which add in squares. In these sums the two spins have 0.34 and 0.13 states per eV and atom, with root-mean-square velocities of 2.62 and 3.03 × 10⁵ m/s. With one relaxation time, the current's spin polarisation is 33%, in favour of the majority spin.", "The remaining notes are on the crystal's structure and ground state.", "The magnetic order is undecided, since a rougher run with opposed spins, which are slight within the atomic spheres, ended near or below parallel spins and wasn't followed up. DFT often gives a metal weak moments that the real one lacks, so this one's may not be real."]}, "run_times": {"this_property": ["r²SCAN single point with band energies, 5 runs (10 atoms, 480 k-points, spin-polarised): from 41 s (bands at 320 k-points) to 71 s (bands at 850 k-points) on 16 vCPUs (AMD EPYC), summing to 4.1 min.", "BoltzTraP2, band interpolation and Boltzmann transport, 3 runs (10 atoms, 11 bands): from 3 s (124 irreducible k-points) to 5 s (850 irreducible k-points) on 4 vCPUs (AMD EPYC), summing to 12 s.", "Together these used 67 vCPU-minutes."]}}